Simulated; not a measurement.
{"formula": "CsNbB2O6", "space_group": "Pmn2_1", "property": "the gap's shift by zero-point motion and by warming, and its slope", "method": {"name": "the gap with temperature, starting from the crystal as relaxed in r²SCAN", "program": "VASP 6.6.1; our DFT code; the learned potential PET-OMAD", "settings": {"functional": "r2SCAN"}, "run_in": "r²SCAN", "in_general": "Second-order perturbation theory (Allen, Heine and Cardona, non-adiabatic) shifts the ground state's band edges by PBEsol's or r²SCAN's harmonic phonons, corrected for long polar waves. Thermal expansion comes from a learned potential, which relaxes the crystal itself, and its effect from the ground state's method. Anharmonicity, spin–orbit coupling and excitons are omitted. PBE's zero-point shifts mostly lie within 25% of measured ones (Miglio and others, 2020), and slopes are usually too gentle. A run that names no functional takes r²SCAN where the tool allows that for the crystal, and otherwise PBEsol. In our tests on 15 crystals, r²SCAN's zero-point shifts were 40% over measured ones at the median. PBEsol's shifts are ABINIT's or Quantum ESPRESSO 7.5's, with our own pseudopotentials. r²SCAN's are VASP's, from displaced supercells. Our scripts join the sums and work out α, the expansion, supercells' force constants and, outside ABINIT, the longest waves."}, "values": {"zero-point_shift_of_the_gap_with_r²SCAN's_phonons_in_meV": null, "shift_of_the_gap_at_300_K_from_the_static_crystal's_with_r²SCAN's_phonons_in_meV": null, "change_of_the_gap_with_temperature_near_300_K_with_r²SCAN's_phonons_in_meV/K": null, "change_of_the_gap_with_temperature_near_300_K_at_a_fixed_lattice_with_r²SCAN's_phonons_in_meV/K": null, "zero-point_shift_of_the_gap_at_a_fixed_lattice_with_r²SCAN's_phonons_in_meV": null, "shift_of_the_gap_at_300_K_at_a_fixed_lattice_with_r²SCAN's_phonons_in_meV": null, "band_gap_at_300_K_with_r²SCAN's_phonons_in_eV": null, "Fröhlich_coupling_α_of_the_more_strongly_coupled_carrier_with_r²SCAN's_phonons": null}, "structure": {"cell": {"a": 7.579, "b": 3.996, "c": 9.766}, "sites": [["Cs", "2a", 0, 0.0305, 0], ["Nb", "2a", 0, 0.3859, 0.3897], ["B", "4b", 0.1632, 0.5111, 0.678], ["O", "2a", 0, 0.5346, 0.7439], ["O", "2a", 0, 0.937, 0.3889], ["O", "4b", 0.1765, 0.4408, 0.5429], ["O", "4b", 0.191, 0.4346, 0.2551]], "relaxed_in": "r²SCAN", "starting_structure": "a measured one from the Crystallography Open Database"}, "notes_on_the_results": {"notes": ["The gap with temperature, by the non-adiabatic theory of Allen, Heine and Cardona in VASP, with r²SCAN's electrons and harmonic phonons in the ground state's own cell: no result. In r²SCAN it has an imaginary phonon, of 1i meV, away from Γ, so there are no harmonic vibrations to average over. So soft a mode depends on the functional and the meshes, and needn't mean that the crystal distorts. That phonon's wave vector is (0, 0.5, 0), in the reciprocal axes of the printed cell."]}, "run_times": {"this_calculation": ["Our DFT code, r²SCAN single point (20 atoms, 36 k-points): 16 s on 4 vCPUs (Intel Xeon).", "Our DFT code, r²SCAN DFPT permittivity and Born charges with their ground state (20 atoms, 36 k-points, further k-points of its own for the field's response): 16 s on 16 vCPUs (AMD EPYC).", "The learned potential PET-OMAD, relaxation, and quasi-harmonic phonons in supercells (20-atom unit cell): 5.6 min on 4 vCPUs (AMD EPYC)."]}}